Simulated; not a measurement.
{"formula": "Cr3Rh4Ir", "space_group": "I4/mmm", "property": "orbital make-up of the electronic states", "method": {"name": "r²SCAN, with Löwdin's projections of the states", "program": "our DFT code", "known_error": "In our tests on 61 crystals, our DFT code and VASP agreed within 0.05 eV on a centre and 1 point on a share nine times in ten, but another choice of orbitals often changes a share by 10 to 60% of itself, and typically moves a centre by 0.1 eV, or by 0.3 for an early metal's d and 0.7 for a metal's p."}, "notes": ["Our DFT code projects the states on free atoms' orbitals, made orthogonal by Löwdin's method, and our own script averages over energy, so counts and shares are approximate.", "A shell's centre is the mean energy of the middle 80% of its filled states, over all its element's atoms, and its marks are the means around their 10% and 90% points. Its count includes its share of the bonds, so a formally empty shell has one too.", "Energies are from the Fermi level, and states are counted down to −12 eV, or −17 for Cr 3d. A shell may have gaps between its marks, so its centre is a mean and needn't be a level. Weight in a distant band can pull a mark far out, and the centre too.", "Densities of states are of both spins, and are converged to about 5%, except beside narrow peaks and in dips. Those at the Fermi level are averaged over about 0.1 eV, so beside a steep edge they take in its tail.", "The rest of the states lies in shells that aren't named, such as most elements' outer s, or in no orbital, as between the atoms. Most metals' empty p shells aren't projected on, so their neighbours' counts and shares take in part of that weight.", "These states are calculated without spin–orbit coupling, which would split Ir 5d.", "The remaining notes are on the crystal's structure and ground state.", "r²SCAN puts the magnetic metals Cr, Fe and Co too low in energy beside many of their compounds, so one that has been made can seem unstable, most of all where that element is among its competing phases.", "r²SCAN can give a metal moments that are too large, or that the real one lacks, and can choose the wrong order.", "r²SCAN's large moments on Cr made several metals' volumes over 5% too large in our tests."], "values": {"filled_shells": {"Cr 3d": {"electrons_per_atom": 4.9, "centre_eV": -2.04, "lower_mark_eV": -4.6, "upper_mark_eV": -0.5}, "Rh 4d": {"electrons_per_atom": 8.2, "centre_eV": -3.0, "lower_mark_eV": -5.2, "upper_mark_eV": -0.8}, "Ir 5d": {"electrons_per_atom": 7.8, "centre_eV": -3.55, "lower_mark_eV": -5.5, "upper_mark_eV": -0.9}}, "states_at_the_fermi_level_per_eV_per_atom": 0.78, "mean_states_per_eV_per_atom_in_ranges_from_the_fermi_level": {"−1.5 to 0 eV": 1.32, "−0.3 to 0 eV": 0.91, "0 to 0.3 eV": 0.72, "0 to 1.5 eV": 0.76}, "shares_at_the_fermi_level_percent": {"Rh 4d": 37, "Cr 3d": 36, "Ir 5d": 11, "the rest": 15}, "states_at_the_fermi_level_per_eV_per_atom_of_its_element": {"Cr 3d": 0.75, "Rh 4d": 0.58, "Ir 5d": 0.71}}, "structure": {"cell": {"a": 3.796, "c": 15.105}, "sites": [["Cr", "2a", 0, 0, 0], ["Cr", "4e", 0, 0, 0.2479], ["Rh", "8g", 0, 0.5, 0.125], ["Ir", "2b", 0, 0, 0.5]], "relaxed_in": "r²SCAN", "starting_structure": "a calculated one from the Alexandria database"}, "ground_state": {"method": "r²SCAN", "program": "our DFT code", "energy_above_hull_meV_per_atom": 7, "magnetic_order": "antiferromagnetic"}, "notes_on_the_results": {"notes": ["Within 1.5 eV of the Fermi level the density of states, per eV and atom and averaged over about 0.1 eV, is highest (1.81) at −1.00 eV. Within 1.5 eV of the Fermi level it is lowest (0.34) at the upper end of that range."]}, "run_times": {"this_property": ["Our DFT code, r²SCAN single point with density of states (16 atoms, 243 k-points, 1,445-point k-mesh for the density of states, spin-polarised): 47 s on 16 vCPUs (AMD EPYC)."]}}